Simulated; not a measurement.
{"formula": "Ti2Pt2AlSb", "space_group": "I-42d", "property": "band gap under pressure", "method": {"name": "r²SCAN, from cells of slightly less and more volume with the shape and atoms relaxed, at 0 K", "program": "dft", "known_error": "In our tests of r²SCAN on nine mostly stiff crystals without moments, the gap's dE/d ln V was on average 1.0 eV from the measured one and its dE/dP 7 meV per GPa, though a soft crystal's error per GPa can be many times that."}, "notes": ["The slopes leave out spin–orbit coupling, which can change them.", "The remaining notes are on the crystal's structure and ground state.", "In an intermetallic compound, boride, carbide or silicide of a transition metal, the gap in r²SCAN can be too wide as well as too narrow.", "With spin–orbit coupling a gap in r²SCAN is usually too narrow, so it needn't be nearer the real one than the gap without."], "caution": "Some of these results are doubtful; see the notes after them.", "values": {"gap_slope_with_pressure_meV_per_GPa": 5.9, "gap_slope_with_log_volume_eV": -0.89, "least_direct_gap_slope_with_log_volume_eV": -0.89, "hydrostatic_bulk_modulus_GPa": 150}, "structure": {"cell": {"a": 6.091, "c": 12.174}, "sites": [["Ti", "8c", 0, 0, 0.2446], ["Pt", "8d", 0.2363, 0.25, 0.125], ["Al", "4a", 0, 0, 0], ["Sb", "4b", 0, 0, 0.5]], "relaxed_in": "r²SCAN", "starting_structure": "a calculated one from the Open Quantum Materials Database"}, "ground_state": {"method": "r²SCAN", "program": "dft", "energy_above_hull_meV_per_atom": 0, "band_gap_eV": 0.95, "band_gap_with_spin_orbit_eV": 0.84, "magnetic_order": "none"}, "notes_on_the_results": {"notes": ["With 2% less and more volume (steps of 0.02 in ln V), and the shape and atoms relaxed, the pressure changes by +3.15 and −2.87 GPa, which is a bulk modulus of 150 GPa. Each 1% of volume changes a by 0.32% and c by 0.35%.", "The r²SCAN gap changes by +18 meV when squeezed and by −18 meV when stretched, so dE/d ln V is −0.89 eV and dE/dP is 5.9 meV per GPa.", "The gap stays direct, so the least direct gap has nearly the same slope.", "A slope of under 1 eV in the volume is within the method's error, so even its sign is unsure."]}, "run_times": {"this_property": ["r²SCAN relaxation in a fixed cell, 5 runs (12 atoms, 200 k-points): from 10 s (1 step) to 19 s (4 steps) on 16 vCPUs (AMD EPYC), summing to 73 s.", "r²SCAN single point with band energies, 3 runs (12 atoms, 5×5×5 k-mesh, bands at 31 k-points): 27 to 29 s each on 4 vCPUs (AMD EPYC), summing to 84 s.", "Together these used 25 vCPU-minutes."]}}